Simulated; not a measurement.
{"property": "hyperfine couplings of a paramagnetic defect, as ESR and ENDOR would see them", "host": "rutile SnO₂", "formula": "SnO2", "defect": "Al on a site of Sn", "symbol": "Al_Sn", "charge": 0, "spin_S": "1/2", "method": "Every coupling is calculated by DFT, and not measured, in the plane-wave PAW program VASP 6.6.1 (a patched build), with the tensors as in Szász, Hornos, Marsman and Gali (Phys. Rev. B 88, 075202). Each is under its method's name: the screened hybrid HSE06; DD-PBE0, an unscreened hybrid with a share of 1/ε∞ = 0.243 of exact exchange (with ε∞ from r²SCAN in our DFT code); the meta-GGA r²SCAN; or the GGA PBEsol. With less exact exchange a trapped carrier tends to spread further. The cell has 120 sites, on r²SCAN's lattice from our DFT code, with the Γ point alone, a cutoff of 400 eV and the PAW files Al_GW, O and Sn_d_GW. The starting structure and the spin came from an earlier search over sites, shapes and spins, in r²SCAN and HSE06 in our DFT code. HSE06 relaxed it at that spin, aiming at forces under 0.05 eV/Å. Each method was then made self-consistent at that one structure and spin, from HSE06's orbitals. The contact term includes VASP's perturbative term for the core's polarisation at O, which VASP finds with a GGA's potential in every method. It leaves out the frozen core's polarisation at Al and Sn. The calculation is scalar-relativistic, with no spin–orbit coupling, and so has no g shift and no orbital term. It has no vibrations either. Nuclear spins, moments and abundances are from EasySpin's table, after Stone (IAEA INDC(NDS)-0658 and 0650).", "lab_check": "For nuclei other than transition-metal guests' own, the method passed its check against 73 measured couplings of 45 centres: HSE06's median error in a coupling's size was 7%, with 65 within 30%. DD-PBE0's was 7%, r²SCAN's 10% and PBEsol's 19%. HSE06's median error in 16 measured quadrupole couplings' sizes was 8%, and 58 of 71 centres had the point group of their source's model. Signs weren't checked, and many of the measured values were read from abstracts or from others' tables. Another 8 measured centres have no finished calculation.", "known_error": "In tests in HSE06 on a few centres, the largest coupling of the atom with the most spin changed by up to 7% in a cell twice as large (5 centres, in SiC, AlN, Si₃N₄ and HfO₂), by up to 3% with a higher cutoff and finer grids (9 centres), and by under 1% when relaxed further (10). In the first two of those tests, weaker couplings changed by up to 11% and 6%. All of those were at the Γ point. For five more centres in smaller cells of InGaZnO₄, In₂O₃ and ZnO, three of them at a mean-value point, the higher cutoff and finer grids changed none by over 4%. In narrower gaps the spin reaches further, and the errors are larger: for Se⁺ in Si, in PBEsol, 512 sites on a mesh changed the nearest Si's coupling by about 20%, and a weaker one by over a factor of two. Each PAW file was tested on a few small radicals or free ions, against all-electron X2C in PySCF in the same functional, with the coupling's operator by our own code. Each isotope below has VASP's error in a for the worst test with s-like spin, and for the worst with pure p or d spin, whose a comes from polarisation alone, where there was such a test. Those errors are percentages of the all-electron HSE06 value, and a positive one lies on the side away from zero. With p or d spin, much of r²SCAN's and PBEsol's difference from HSE06 in a is this error in the core's treatment, so b and the atoms' spins compare the functionals more fairly. The field gradients weren't tested in that way. Quadrupole couplings of B, Zn, Ga, Ge and In may be somewhat off. Searching 61 defects again, with three times the random moves, found a lower state at 7 of their 183 stable charges (4%).", "definitions": "Couplings are for H = S·A·I, with the state's whole spin S, and include the sign of the isotope's magnetic moment. The isotropic part a is the contact term. The axial part b is half of the dipolar principal value of largest size, so an axial tensor has a + 2b along its axis and a − b across it. At g = 2, 28.0 MHz splits a line by 1 mT. Vzz is the electric field gradient's principal value of largest size, and η is |Vxx − Vyy|/|Vzz|. In the methods other than HSE06, b and Vzz are from the principal values whose axes lie nearest to HSE06's. An atom's spin is the net spin, in electrons, of all the space that is nearer to it than to any other atom, so a vacancy's is shared among its neighbours. The parts by angular momentum are those within its PAW sphere, which misses much of a diffuse orbital and can take in some of a neighbour's. Places are in Å from the defect's middle. They and the axes are in the Cartesian frame of the primitive cell below. A small v is a vacancy.", "notes": ["The quadrupole coupling of Al may be somewhat too small, through its PAW file."], "structure_in_HSE06": {"in_words": "One Al lies on a 6-fold site of Sn, with 6 O at 1.85 to 2.12 Å.", "atoms_as_element_x_y_z_spin": ["Al 0.00 0.00 0.00 -0.01", "O -1.32 -1.30 0.00 0.00", "O -0.75 1.02 1.48 0.03", "O -0.75 1.02 -1.48 0.03", "O 1.02 -0.76 -1.48 0.03", "O 1.02 -0.76 1.48 0.03", "O 1.51 1.50 0.00 0.88"]}, "spin_on_all_atoms_by_element": {"HSE06": {"Al": -0.01, "O": 1.02, "Sn": -0.02}, "DD-PBE0": {"Al": -0.01, "O": 1.02, "Sn": -0.02}, "r²SCAN": {"Al": -0.01, "O": 1.03, "Sn": -0.02}, "PBEsol": {"Al": -0.01, "O": 1.03, "Sn": -0.03}}, "isotopes": {"²⁷Al": {"I": "5/2", "γ/2π_MHz/T": 11.103, "Q_barn": 0.1466, "natural_abundance_percent": 100.0, "tests_on_radicals": {"with s-like spin": {"all_electron_a_in_HSE06_MHz": 640, "VASP's_error_percent": {"HSE06": -1, "r²SCAN": -5, "PBEsol": 0}}, "with pure p spin": {"all_electron_a_in_HSE06_MHz": -118, "VASP's_error_percent": {"HSE06": 4, "r²SCAN": 11, "PBEsol": -4}}, "VASP's_error_in_b_in_HSE06_percent": 0}}, "¹⁷O": {"I": "5/2", "γ/2π_MHz/T": -5.774, "Q_barn": -0.0256, "natural_abundance_percent": 0.038, "tests_on_radicals": {"with s-like spin": {"all_electron_a_in_HSE06_MHz": -275, "VASP's_error_percent": {"HSE06": 3, "r²SCAN": 15, "PBEsol": 6}}, "with pure p spin": {"all_electron_a_in_HSE06_MHz": -58.8, "VASP's_error_percent": {"HSE06": 5, "r²SCAN": 69, "PBEsol": 19}}, "VASP's_error_in_b_in_HSE06_percent": 2}}, "¹¹⁹Sn": {"I": "1/2", "γ/2π_MHz/T": -15.966, "natural_abundance_percent": 8.59, "tests_on_radicals": {"with s-like spin": {"all_electron_a_in_HSE06_MHz": -4108, "VASP's_error_percent": {"HSE06": -2, "r²SCAN": -3, "PBEsol": 4}}, "with pure p spin": {"all_electron_a_in_HSE06_MHz": -1134, "VASP's_error_percent": {"HSE06": -9, "r²SCAN": -22, "PBEsol": 8}}, "VASP's_error_in_b_in_HSE06_percent": 0}}}, "about_the_shells": "No symmetry was imposed on the runs. The approximate point group has those of the crystal's operations that keep the nearby atoms within 0.07 Å (0.2 Å in a flexible network, if its bonds match), and the main spins and their couplings within 15%, in HSE06 or on a mesh if one was run. Spins and tensors are averaged over it, since the supercell and its k-point often have less symmetry than the defect. Where they split like nuclei by more than that, the group found is too low. A shell is the nuclei of one element that lie about as far from the defect's middle and whose principal values match within about 5% of the largest, by symmetry or by chance. Its values are their mean, and its place, neighbours and axis are those of one of them. Only the defect's own atoms, those with the most spin and the most strongly coupled are given, and none that lies nearly as close to the defect's image in the next cell. The values are for one frozen structure, whose spin can be gathered on fewer atoms than ESR finds. A real centre that hops or tunnels between like distortions shows their average, and one on another of the host's sites may differ.", "approximate_point_group": "C2v", "shells": [{"nucleus": "²⁷Al", "count": 1, "role": "the defect's own", "place_Å": "0.00 0.00 0.00", "from_the_nearest_atom_with_the_most_spin_Å": 2.12, "neighbours": "6 O at 1.85 to 2.12 Å", "spin_on_each_atom": {"HSE06": -0.007, "DD-PBE0": -0.007, "r²SCAN": -0.009, "PBEsol": -0.006}, "spin_in_its_sphere_in_HSE06": {"s": -0.001, "p": -0.003, "d": -0.002}, "isotropic_a_MHz": {"HSE06": -11.5, "DD-PBE0": -11.5, "r²SCAN": -13.0, "PBEsol": -12.0}, "axial_b_MHz": {"HSE06": 0.91, "DD-PBE0": 0.9, "r²SCAN": 0.54, "PBEsol": 0.34}, "principal_values_in_HSE06_MHz": [-12.5, -12.3, -9.65], "axis_of_b_in_HSE06": "0.71 0.71 0.00", "quadrupole_coupling_eQVzz/h_MHz": {"HSE06": -3.34, "DD-PBE0": -3.32, "r²SCAN": -2.82, "PBEsol": -2.72}, "η_in_HSE06": 0.23}, {"nucleus": "¹⁷O", "count": 1, "role": "the one with the most spin in HSE06", "place_Å": "1.51 1.50 0.00", "neighbours": "1 Al at 2.12 Å and 2 Sn at 2.21 Å", "spin_on_each_atom": {"HSE06": 0.877, "DD-PBE0": 0.874, "r²SCAN": 0.674, "PBEsol": 0.464}, "spin_in_its_sphere_in_HSE06": {"s": 0.013, "p": 0.7}, "isotropic_a_MHz": {"HSE06": -51.7, "DD-PBE0": -50.8, "r²SCAN": -79.3, "PBEsol": -17.0}, "core's_part_of_a_in_HSE06_MHz": 112, "axial_b_MHz": {"HSE06": -128, "DD-PBE0": -128, "r²SCAN": -100, "PBEsol": -66.3}, "principal_values_in_HSE06_MHz": [-309, 77.7, 75.8], "axis_of_b_in_HSE06": "0.71 -0.71 0.00", "quadrupole_coupling_eQVzz/h_MHz": {"HSE06": -12.8, "DD-PBE0": -12.7, "r²SCAN": -8.29, "PBEsol": -3.01}, "η_in_HSE06": 0.01}, {"nucleus": "¹¹⁹Sn", "count": 2, "place_Å": "2.56 2.54 -1.65", "from_the_nearest_atom_with_the_most_spin_Å": 2.21, "neighbours": "6 O at 2.03 to 2.21 Å", "spin_on_each_atom": {"HSE06": -0.006, "DD-PBE0": -0.006, "r²SCAN": -0.007, "PBEsol": -0.005}, "spin_in_its_sphere_in_HSE06": {"s": -0.003, "p": -0.006, "d": -0.002, "f": 0.001}, "isotropic_a_MHz": {"HSE06": 112, "DD-PBE0": 112, "r²SCAN": 126, "PBEsol": 138}, "axial_b_MHz": {"HSE06": 6.43, "DD-PBE0": 6.32, "r²SCAN": 5.94, "PBEsol": 4.25}, "principal_values_in_HSE06_MHz": [124, 108, 103], "axis_of_b_in_HSE06": "-0.53 -0.53 0.66"}, {"nucleus": "¹¹⁹Sn", "count": 2, "place_Å": "0.14 0.14 3.12", "from_the_nearest_atom_with_the_most_spin_Å": 3.67, "neighbours": "6 O at 2.07 to 2.10 Å", "spin_on_each_atom": {"HSE06": -0.001, "DD-PBE0": -0.001, "r²SCAN": -0.002, "PBEsol": -0.002}, "spin_in_its_sphere_in_HSE06": {"p": -0.001}, "isotropic_a_MHz": {"HSE06": 22.4, "DD-PBE0": 22.1, "r²SCAN": 42.6, "PBEsol": 43.6}, "axial_b_MHz": {"HSE06": -0.43, "DD-PBE0": -0.43, "r²SCAN": -0.41, "PBEsol": -0.3}, "principal_values_in_HSE06_MHz": [23.0, 22.7, 21.6], "axis_of_b_in_HSE06": "-0.46 -0.46 0.75"}, {"nucleus": "¹⁷O", "count": 4, "place_Å": "1.02 -0.76 1.48", "from_the_nearest_atom_with_the_most_spin_Å": 2.74, "neighbours": "1 Al at 1.95 Å and 2 Sn at 2.06 to 2.07 Å", "spin_on_each_atom": {"HSE06": 0.025, "DD-PBE0": 0.026, "r²SCAN": 0.054, "PBEsol": 0.061}, "spin_in_its_sphere_in_HSE06": {"s": 0.001, "p": 0.024}, "isotropic_a_MHz": {"HSE06": -3.21, "DD-PBE0": -3.21, "r²SCAN": -6.47, "PBEsol": -2.7}, "core's_part_of_a_in_HSE06_MHz": 3.84, "axial_b_MHz": {"HSE06": -4.79, "DD-PBE0": -4.87, "r²SCAN": -8.94, "PBEsol": -9.56}, "principal_values_in_HSE06_MHz": [-12.8, 1.64, 1.52], "axis_of_b_in_HSE06": "0.49 0.78 -0.40", "quadrupole_coupling_eQVzz/h_MHz": {"HSE06": 5.55, "DD-PBE0": 5.52, "r²SCAN": 4.75, "PBEsol": 4.74}, "η_in_HSE06": 0.34}, {"nucleus": "¹¹⁹Sn", "count": 4, "place_Å": "2.48 -2.20 1.58", "from_the_nearest_atom_with_the_most_spin_Å": 4.14, "neighbours": "6 O at 2.06 to 2.09 Å", "spin_on_each_atom": {"HSE06": 0.0, "DD-PBE0": 0.0, "r²SCAN": -0.001, "PBEsol": -0.001}, "isotropic_a_MHz": {"HSE06": 11.7, "DD-PBE0": 11.2, "r²SCAN": 24.9, "PBEsol": 26.8}, "axial_b_MHz": {"HSE06": -0.39, "DD-PBE0": -0.39, "r²SCAN": -0.47, "PBEsol": -0.4}, "principal_values_in_HSE06_MHz": [12.3, 11.8, 10.9], "axis_of_b_in_HSE06": "0.14 0.81 -0.57"}, {"nucleus": "¹¹⁹Sn", "count": 4, "place_Å": "0.14 4.89 3.20", "from_the_nearest_atom_with_the_most_spin_Å": 4.86, "neighbours": "6 O at 2.06 to 2.09 Å", "spin_on_each_atom": {"HSE06": 0.0, "DD-PBE0": 0.0, "r²SCAN": 0.0, "PBEsol": 0.0}, "isotropic_a_MHz": {"HSE06": 11.4, "DD-PBE0": 11.0, "r²SCAN": 17.3, "PBEsol": 17.3}, "axial_b_MHz": {"HSE06": -0.59, "DD-PBE0": -0.6, "r²SCAN": -0.43, "PBEsol": -0.28}, "principal_values_in_HSE06_MHz": [12.0, 12.0, 10.2], "axis_of_b_in_HSE06": "-0.41 0.62 0.67"}, {"nucleus": "¹¹⁹Sn", "count": 1, "place_Å": "4.89 4.91 0.00", "from_the_nearest_atom_with_the_most_spin_Å": 4.8, "neighbours": "6 O at 2.06 to 2.11 Å", "spin_on_each_atom": {"HSE06": 0.0, "DD-PBE0": 0.0, "r²SCAN": -0.001, "PBEsol": -0.001}, "isotropic_a_MHz": {"HSE06": 10.3, "DD-PBE0": 10.1, "r²SCAN": 15.9, "PBEsol": 22.2}, "axial_b_MHz": {"HSE06": 0.41, "DD-PBE0": 0.41, "r²SCAN": 0.46, "PBEsol": 0.4}, "principal_values_in_HSE06_MHz": [11.1, 9.91, 9.88], "axis_of_b_in_HSE06": "0.71 0.71 0.00"}], "agreement_between_methods": {"about": "Each is against HSE06. The overlap is 1 − Σ|s − s′|/Σ(|s| + |s′|) over all atoms, and is 1 where their spins are the same. The counts and the mean are over the shells above that have a principal value of 5 MHz or more in HSE06, and the mean is of the changes' sizes, in the principal value whose axis lies nearest to that of HSE06's largest. DD-PBE0 has nearly HSE06's share of exact exchange in this host, so their agreement is little test.", "DD-PBE0": {"overlap_of_the_atoms'_spins": 1.0, "shells_with_the_same_sign_of_a": "8 of 8", "same_strongest_shell": true, "mean_change_in_the_largest_principal_value_percent": 2}, "r²SCAN": {"overlap_of_the_atoms'_spins": 0.8, "shells_with_the_same_sign_of_a": "8 of 8", "same_strongest_shell": true, "mean_change_in_the_largest_principal_value_percent": 52}, "PBEsol": {"overlap_of_the_atoms'_spins": 0.6, "shells_with_the_same_sign_of_a": "8 of 8", "same_strongest_shell": true, "mean_change_in_the_largest_principal_value_percent": 63}}, "host_crystal": {"space_group": "P4_2/mnm", "primitive_cell_Å": ["0.0000 0.0000 3.2007", "4.7596 0.0000 0.0000", "0.0000 4.7596 0.0000"], "supercell_matrix": [[-2, 2, -1], [2, -1, -2], [-2, -2, 1]], "nearest_image_Å": 12.4}, "run_times": ["a rough start in PBEsol or PBEsol+U, an HSE06 relaxation, and the couplings in HSE06 and then in the three other methods, in VASP (120 atoms): 3,895 s on 16 vCPUs (AMD EPYC)."]}